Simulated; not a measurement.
{"formula": "PbTi3O7", "space_group": "P2_1/m", "property": "point defect", "of": {"defect": "O vacancy", "site": ["O", "2e", 0.8324, 0.25, 0.9443]}, "method": {"name": "HSE06 supercell at one k-point, with the atoms held where r²SCAN left them after a search in PBEsol, and corrected for its size", "program": "VASP 6.6.1, with our DFT code for the band gap and the permittivities, and pydefect 0.10.1 for the correction", "known_error": "Seven anion vacancies' levels were 0.5 eV from measured ones on average."}, "notes": ["VASP then ran HSE06 on four of the defect's structures and on the perfect cell, with the atoms held. Those are the states that were stable in r²SCAN or might become so, and the hybrid hasn't tested any other charge. The valence-band top is the perfect cell's highest level, moved by r²SCAN's step from its k-point to the true top, and the gap of 3.3 eV is HSE06's by our DFT code. These values leave out spin–orbit coupling, which hardly changes the ground state's gap.", "In such a compound of Pb and Ti, HSE06's gap may be too wide as well as too narrow, and the levels' depths err with it.", "The remaining notes are on the crystal's structure and ground state.", "The gap in r²SCAN is typically 20 to 30% too narrow, by our tests."], "caution": "Some of these results are doubtful; see the notes after them.", "structure": {"cell": {"a": 6.608, "b": 3.805, "c": 10.756, "beta": 98.2}, "sites": [["Pb", "2e", 0.0043, 0.25, 0.1503], ["Ti", "2e", 0.2537, 0.25, 0.6553], ["Ti", "2e", 0.5516, 0.25, 0.8986], ["Ti", "2e", 0.6942, 0.25, 0.5653], ["O", "2e", 0.2505, 0.25, 0.8237], ["O", "2e", 0.3556, 0.25, 0.4788], ["O", "2e", 0.4739, 0.25, 0.0732], ["O", "2e", 0.566, 0.25, 0.7143], ["O", "2e", 0.7444, 0.25, 0.383], ["O", "2e", 0.8324, 0.25, 0.9443], ["O", "2e", 0.9552, 0.25, 0.6291]], "relaxed_in": "r²SCAN", "starting_structure": "a calculated one from the Materials Project"}, "values": {"host_band_gap_eV": 3.31, "stable_charges": [2, 0], "further_charges_may_be_stable": true, "transition_levels": [{"charges": "+2/0", "above_valence_band_eV": 2.64, "below_conduction_band_eV": 0.67}]}, "ground_state": {"method": "r²SCAN", "program": "our DFT code", "energy_above_hull_meV_per_atom": 0, "magnetic_order": "none"}, "notes_on_the_results": {"notes": ["Charges from +2 to 0 were calculated, in a supercell of 88 atoms whose images lie 10.1 Å apart. There, at one mean-value k-point, away from Γ, VASP relaxed seven defect structures with PBEsol, and then, with r²SCAN, the best at each charge that the defect held. A relaxation stops, often at its first step in the second functional, once it is predicted to gain under 4 meV more in the first or 8 meV in the second, and that gain is counted. One that runs out of steps may have up to 50 meV left. The size correction (after Kumagai and Oba) uses a static permittivity of 32 to 65 by axis. Of three sites it is on the one that is lowest at a charge of +2, by 0.51 and 1.79 eV in PBEsol. Its other charges were started only there, and on another site its levels may differ. Of the seven sites that O has, only three were calculated.", "As the Fermi level rises through the gap, the defect's charge goes from +2 to 0. (+2/0) lies 2.64 eV above the valence-band top and 0.67 eV below the conduction-band bottom. It takes more than one electron at once, but there the charge +1 lies 0.08 eV higher, so near that a negative U isn't shown. No negative state was found to be stable in the gap.", "Counting from the valence-band top, the study from r²SCAN's energies, in the same gap, has (+2/0) at 2.55 eV.", "At a charge of +2, its nearest Ti (at first 1.85 Å away) moves about 0.35 Å outwards. At a charge of 0, its nearest Ti (at first 1.85 Å away) moves about 0.15 Å outwards.", "At a charge of +1, HSE06 leaves a force of 0.8 eV/Å, net of any in the perfect cell, on an atom of a localised state that misses being stable by 0.08 eV, so that state might gain up to some tenths of an eV by relaxing.", "No run was made at a negative charge, since the search stops where PBEsol shows no level of the defect's own for more electrons, so such a state isn't ruled out."]}, "run_times": {"this_property": ["Our DFT code, r²SCAN single point (22 atoms, 36 k-points): 9 s on 4 vCPUs (AMD EPYC).", "Our DFT code, HSE06 single point with band energies (22 atoms, 36 k-points, bands at 5 k-points): 2.2 min on 16 vCPUs (AMD EPYC).", "Our DFT code, r²SCAN single point with band energies (22 atoms, 80 k-points, bands at 4 k-points): 13 s on 4 vCPUs (AMD EPYC).", "Our DFT code, r²SCAN DFPT Γ-point phonons, permittivity and Born charges with their ground state (22 atoms, 60 k-points, further k-points of its own for the field's response): 64 s on 16 vCPUs (AMD EPYC).", "pydefect, finite-size charge corrections, 14 runs: 2 to 9 s each on 4 vCPUs, summing to 48 s.", "Its runs, timed or not, include those on the perfect crystal, and the semilocal search for the defect's structures."]}}